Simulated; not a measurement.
{"formula": "Ti3O5", "space_group": "Cmcm", "property": "vacancy", "of": {"defect": "Ti vacancy", "charge": 0}, "method": {"name": "r²SCAN+U (U = 1.4 eV on Ti) supercell, relaxed in a fixed cell", "program": "dft", "known_error": ""}, "notes": ["Only the neutral defect was calculated, though in a crystal with a gap a charged one may cost less.", "An element's sites are numbered in the order in which the structure lists them.", "The remaining notes are on the crystal's structure and ground state.", "r²SCAN+U can choose the wrong magnetic order, or give one to a crystal that really has none.", "A U can give moments to a compound with one d electron that really has none, as it does the metal SrVO₃, and VO₂, whose ions really pair."], "caution": "The crystal's structure or ground state is in some doubt; see the notes after the results.", "values": {"formation_energy_with_its_atom_put_in_its_element_eV": null, "element_as": null, "change_of_net_moment_muB": null}, "structure": {"cell": {"a": 3.76, "b": 9.893, "c": 10.068}, "sites": [["Ti", "4c", 0, 0.2018, 0.25], ["Ti", "8f", 0, 0.1275, 0.5601], ["O", "4c", 0, 0.7815, 0.25], ["O", "8f", 0, 0.0531, 0.1209], ["O", "8f", 0, 0.3188, 0.065]], "relaxed_in": "r²SCAN+U (U = 1.4 eV on Ti)", "starting_structure": "a calculated one from the Materials Project"}, "ground_state": {"method": "r²SCAN+U", "program": "dft", "energy_above_hull_meV_per_atom": 11, "magnetic_order": "antiferromagnetic"}, "notes_on_the_results": {"notes": ["Its energy isn't settled. The crystal itself has a lower form, into which the defect lets it relax. With the atom put back, the supercell of 96 atoms relaxes to 9 meV per atom under the crystal, or 0.89 eV in all. There O has moved furthest, by 0.19 Å, and to within 0.1 Å the space group is P1. It changes the moments of atoms over 5.0 Å away by up to 0.3 μB, so the supercell has left the crystal's magnetic state. It changes how the orbitals are filled over 5.0 Å away, so the supercell has left the crystal's state. In a supercell of 96 atoms that repeats every 10.1 Å, the calculation gave 2.55 eV for the vacancy on Ti1, against Ti's fitted energy. The vacancy is set against the supercell relaxed without it, which lies 0.89 eV under the undistorted crystal. The cell's net moment changed by 2.00 μB. A lone vacancy's energy in this crystal may be very different, so nothing here counts as a value. A learned potential (PET-OMat) gave DFT its first guess. Five further starting structures for DFT, on one of the sites, had a new bond or two between the vacancy's anions, or one anion moved into the empty site. One of the second kind gave the lowest form. Its lead over the other forms may include the crystal's own gain. Such a starting structure might lower another site too.", "The remaining notes are on the crystal's structure and ground state.", "The crystal lies 11 meV per atom above another structure of this formula, one from our own calculations in space group Cmc2_1."]}, "run_times": {"this_property": ["The learned potential PET-OMat, relaxations of a supercell with a vacancy (95 atoms, 2 defect positions): 98 s on 16 vCPUs (AMD EPYC).", "r²SCAN+U relaxation in a fixed cell, 16 runs (95 atoms, 12 k-points, spin-polarised): from 12 min (14 steps) to 36 min (37 steps) on 16 vCPUs (AMD EPYC), summing to 6.2 h.", "r²SCAN+U single point, 4 runs (spin-polarised): from 47 s (32 atoms, 108 k-points) to 7.8 min (95 atoms, 36 k-points) on 16 vCPUs (AMD EPYC), summing to 17 min.", "r²SCAN+U relaxation in a fixed cell, 7 runs (12 k-points, spin-polarised): from 12 min (96 atoms, 11 steps) to 37 min (95 atoms, 37 steps) on 16 vCPUs (AMD EPYC), summing to 2.7 h.", "r²SCAN+U single point, 3 runs (36 k-points, spin-polarised): from 5.7 min (95 atoms) to 22 min (96 atoms) on 16 vCPUs (AMD EPYC), summing to 34 min.", "Together these used 156 vCPU-hours.", "Its runs, timed or not, include those on the perfect crystal, but not any shared ones behind its element's energy."]}}